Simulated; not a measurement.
{"formula": "UPdPt6", "space_group": "P4/mmm", "property": "relaxed structure and formation energy", "method": {"name": "r²SCAN", "program": "dft", "known_error": "On compounds of Pa to Cm in our tests, with or without rVV10, it missed over 50 measured formation enthalpies by 0.07 to 0.08 eV per atom and 147 volumes by 2.2% on average. Its competing phases and elements may have used any of our builds. Put on one zero, their energies agreed within 0.13 meV per atom in nine of ten, but about one magnetic run in fifty ended in another state."}, "notes": ["A learned potential took the relaxation's first steps, and DFT finished it. No distortion of lower symmetry was looked for, except any that an order of spins or orbitals brings, so the crystal may be unstable against one.", "The values with spin–orbit coupling rest on a further run, with no atom moved and the spins started along c. All the others leave it out. With Pa to Cm we haven't tested the coupling's effect on the formation energy against measurement, and it can differ much between functionals and between programs.", "The hull is built from a list of measured and predicted phases of these elements, in the same method. Most of those were relaxed by a learned potential and then loosely by DFT, which in a few left the potential's cell as it was.", "In our tests the cohesive energies of 22 transition metals missed by 0.4 eV per atom on average, and a compound carries its elements' errors in proportion.", "In our tests the cohesive energies of Th to Cm missed by up to 1 eV per atom.", "The states at the Fermi level are averaged over about 0.1 eV.", "A label such as Pt1 counts that element's sites, in the structure's order.", "Our list of phases has no other structure of this formula, so none was compared.", "A partly filled 5f shell has several states in r²SCAN, and a calculation can end in one that is up to 0.1 eV per atom above the lowest, with another gap and another ranking of the magnetic orders. In our tests, r²SCAN's volumes for metals with moments on uranium ran from 4% too small to 7% too large.", "The moments on uranium are the spins alone, without the orbital moment, which opposes the spin and is usually as large or larger. The real moments on uranium, and their order, may be quite different, and in many such metals they vanish.", "Uranium has no stable isotope, so this crystal is radioactive.", "DFT can miss strong correlation in the 5f bands of uranium, so the real states at the Fermi level may be quite different.", "r²SCAN can give a metal moments that are too large, or that the real one lacks, and can choose the wrong order."], "caution": "Some of these results are doubtful; see the notes after them.", "values": {"formation_energy_eV_per_atom": -0.49, "energy_above_hull_meV_per_atom": 6, "cohesive_energy_eV_per_atom": 5.95, "band_gap_eV": 0.0, "states_at_fermi_level_per_eV_per_atom": 0.72, "unenhanced_sommerfeld_coefficient_mJ_per_K2_per_mol_of_atoms": 1.71, "density_g_per_cm3": 19.18, "volume_Å3_per_atom": 16.39, "magnetic_order": "antiferromagnetic", "kind_of_order_is_decided_in_this_method": true, "net_moment_μB_per_formula_unit": 0.0, "formation_energy_with_spin_orbit_eV_per_atom": -0.499, "band_gap_with_spin_orbit_eV": 0.0, "states_at_fermi_level_with_spin_orbit_per_eV_per_atom": 0.94, "dimensions_of_bonding": 3, "is_polar": false, "nearest_neighbours_Å": {"Pt–Pt": 2.83, "Pd–Pt": 2.84, "U–Pt": 2.84}, "neighbours": {"U": "12 Pt (4 at 2.84 and 8 at 2.86 Å) [cuboctahedron]", "Pd": "12 Pt (4 at 2.84 and 8 at 2.85 Å) [cuboctahedron]", "Pt1": "2 U at 2.84 Å, 2 Pd at 2.84 Å and 8 Pt at 2.86 Å [cuboctahedron]", "Pt2": "8 Pt (2 at 2.83 and 6 at 2.86 Å), 2 Pd at 2.85 Å and 2 U at 2.86 Å [cuboctahedron]"}, "lowest_mixture_of_other_formulas": [{"formula": "UPdPt4", "space_group": "F-43m", "share_of_atoms": 0.536, "formation_energy_eV_per_atom": -0.656, "structure_is_from": "the Materials Project"}, {"formula": "UPt8", "space_group": "I4/mmm", "share_of_atoms": 0.321, "formation_energy_eV_per_atom": -0.437, "structure_is_from": "OQMD"}, {"formula": "PdPt3", "space_group": "Cmmm", "share_of_atoms": 0.143, "formation_energy_eV_per_atom": -0.03, "structure_is_from": "Alexandria"}], "energy_above_that_mixture_meV_per_atom": 6}, "structure": {"cell": {"a": 5.684, "c": 4.06}, "sites": [["U", "1a", 0, 0, 0], ["Pd", "1c", 0.5, 0.5, 0], ["Pt", "2f", 0, 0.5, 0], ["Pt", "4k", 0.2514, 0.2514, 0.5]], "relaxed_in": "r²SCAN", "before_relaxation": {"source": "a calculated one from the Alexandria database", "space_group": "P4/mmm", "cell": {"a": 5.711, "c": 4.08}, "sites": [["U", "1a", 0, 0, 0], ["Pd", "1c", 0.5, 0.5, 0], ["Pt", "2f", 0, 0.5, 0], ["Pt", "4k", 0.249, 0.249, 0.5]]}}, "notes_on_the_results": {"notes": ["The formation energy is relative to α-U, fcc Pd (ferromagnetic in r²SCAN, unlike the real metal; the moments lower that metal by about 10 meV per Pd atom) and fcc Pt.", "The relaxed crystal is itself among the listed phases, one from Alexandria.", "Spin–orbit coupling's change in the states at the Fermi level is so large that it may come from a sharp peak in the density of states, and is then unreliable.", "Spin–orbit coupling takes its largest spin moment from 1.07 to 0.39 μB."]}, "run_times": {"relaxation_and_ground_state": ["The learned potential PET-OMat, first guess at the structure, which DFT may not use (8 atoms): 10 s on 4 vCPUs (AMD EPYC).", "r²SCAN single point, 10 runs: from 8 s (8 atoms, 216 k-points, light settings) to 54 s (8 atoms, 648 k-points, spin-polarised) on 4 vCPUs (Intel Xeon), summing to 4.7 min.", "r²SCAN single point, 6 runs (16 atoms, spin-polarised): from 18 s (126 k-points, light settings) to 74 s (360 k-points) on 16 vCPUs (Intel Xeon), summing to 4.2 min.", "r²SCAN relaxation, 6 runs (spin-polarised): from 53 s (8 atoms, 300 k-points, 6 steps) to 16 min (16 atoms, 360 k-points, 4 steps) on 16 vCPUs (Intel Xeon), summing to 37 min.", "r²SCAN single point with band energies (16 atoms, 360 k-points, bands at 170 k-points, spin-polarised): 98 s on 16 vCPUs (Intel Xeon).", "r²SCAN single point with density of states (16 atoms, 72 k-points, 576-point k-mesh for the density of states, spin-polarised): 60 s on 16 vCPUs (Intel Xeon).", "r²SCAN+SOC single point with density of states (16 atoms, 72 k-points, 576-point k-mesh for the density of states): 2.0 min on 16 vCPUs (Intel Xeon).", "Together these used 13 vCPU-hours."]}}